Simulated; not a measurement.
{"formula": "CsLiCoSe2", "space_group": "I-4m2", "property": "orbital make-up of the electronic states", "method": {"name": "r²SCAN+rVV10, with Löwdin's projections of the states", "program": "our DFT code", "known_error": "In our tests on 61 crystals, our DFT code and VASP agreed within 0.05 eV on a centre and 1 point on a share nine times in ten, but another choice of orbitals often changes a share by 10 to 60% of itself, and typically moves a centre by 0.1 eV, or by 0.3 for an early metal's d and 0.7 for a metal's p."}, "notes": ["Our DFT code projects the states on free atoms' orbitals, made orthogonal by Löwdin's method, and our own script averages over energy, so counts and shares are approximate.", "A shell's centre is the mean energy of the middle 80% of its filled states, over all its element's atoms, and its marks are the means around their 10% and 90% points. Its count includes its share of the bonds, so a formally empty shell has one too.", "Energies are from the valence-band top, and states are counted down to −12 eV, or −17 for Cs 5p and Se 4p. A shell may have gaps between its marks, so its centre is a mean and needn't be a level. Weight in a distant band can pull a mark far out, and the centre too.", "The shares of the highest filled and the lowest empty state are means over any states that are degenerate with them. Those within 0.3 eV can differ, since a flatter band nearby can outweigh that state.", "The rest of the states lies in shells that aren't named, such as most elements' outer s, or in no orbital, as between the atoms. Most metals' empty p shells aren't projected on, so their neighbours' counts and shares take in part of that weight.", "The empty d shell of Cs isn't projected on, so the other atoms' shares take in part of that weight.", "These states are calculated without spin–orbit coupling, which would split Cs 5p and Se 4p.", "The remaining notes are on the crystal's structure and ground state.", "Without a U, the gap in r²SCAN+rVV10 of a compound with moments on an open d shell can be several times too narrow.", "r²SCAN+rVV10 can choose the wrong magnetic order, or give one to a crystal that really has none."], "values": {"filled_shells": {"Cs 5p": {"electrons_per_atom": 6.0, "centre_eV": -8.55, "lower_mark_eV": -8.9, "upper_mark_eV": -8.2}, "Co 3d": {"electrons_per_atom": 7.5, "centre_eV": -2.47, "lower_mark_eV": -4.0, "upper_mark_eV": -0.5}, "Se 4p": {"electrons_per_atom": 5.1, "centre_eV": -2.31, "lower_mark_eV": -4.1, "upper_mark_eV": -0.7}}, "shares_within_0.3_eV_of_the_valence_band_top_percent": {"Co 3d": 53, "Se 4p": 44, "the rest": 3}, "shares_within_0.3_eV_of_the_conduction_band_bottom_percent": {"Co 3d": 76, "Se 4p": 14, "the rest": 10}, "shares_of_the_highest_filled_state_percent": {"Se 4p": 51, "Co 3d": 48, "the rest": 1}, "shares_of_the_lowest_empty_state_percent": {"Co 3d": 80, "Se 4p": 10, "the rest": 10}}, "structure": {"cell": {"a": 4.143, "c": 14.417}, "sites": [["Cs", "2a", 0, 0, 0], ["Li", "2c", 0, 0.5, 0.25], ["Co", "2d", 0, 0.5, 0.75], ["Se", "4e", 0, 0, 0.3441]], "relaxed_in": "r²SCAN+rVV10", "starting_structure": "a calculated one from the Alexandria database"}, "ground_state": {"method": "r²SCAN+rVV10", "program": "our DFT code", "energy_above_hull_meV_per_atom": 0, "magnetic_order": "antiferromagnetic"}, "notes_on_the_results": {"notes": ["The highest energy at which Cs 5p holds most of the states is −8.12 eV, and the next band begins 3.65 eV above that."]}, "run_times": {"this_property": ["Our DFT code, r²SCAN+rVV10 single point with density of states (10 atoms, 5×5×5 k-mesh, 10×10×10 k-mesh for the density of states, spin-polarised): 56 s on 16 vCPUs (Intel Xeon)."]}}